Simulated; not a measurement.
{"formula": "Ga7AlAs8", "space_group": "F-43m", "property": "Pockels effect", "method": {"name": "r²SCAN perturbation theory for χ⁽²⁾, the Raman tensors, the Born charges and the vibrations at Γ, in a clamped cell at 0 K and at low optical frequency", "program": "The DFT code, with our own scripts for combining those by Veithen, Gonze and Ghosez's formula", "known_error": "In our tests on three crystals whose gaps in r²SCAN are under 1.5 eV, CdSe's r was 0.9 times the measured one, GaAs's 1.4 times, and CuCl's had the wrong sign."}, "notes": ["r is in Voigt's notation, with x, y and z along a, b and c. Symmetry gives the entries that aren't listed, and all change sign in the inverted crystal.", "Each largest value is over all polarisations of the light and directions of the field. The field's sense, which isn't given, is the one that makes r positive, and its parts' signs follow that.", "A field E changes the refractive index n by −n³rE/2.", "A direction in square brackets is a lattice vector's."], "structure": {"cell": {"a": 11.337}, "sites": [["Ga", "4a", 0, 0, 0], ["Ga", "24g", 0.0002, 0.25, 0.25], ["Al", "4b", 0.5, 0.5, 0.5], ["As", "16e", 0.3751, 0.3751, 0.3751], ["As", "16e", 0.875, 0.875, 0.875]], "relaxed_in": "r²SCAN", "starting_structure": "an ordered model of a disordered alloy, made by putting other elements into a structure from the Materials Project or the Crystallography Open Database and relaxing it with the learned potential PET-OMat"}, "values": {"largest_r_pm_per_V": 2.46, "largest_n3r_pm_per_V": 91.4, "largest_n3r_over_the_permittivity_along_the_field_pm_per_V": 6.98, "of_the_largest_r": {"light_polarised": "along [111]", "field": "along [111]", "electrons_part_pm_per_V": 3.53, "ions_part_pm_per_V": -1.07, "clamped_permittivity_along_the_field": 13.1, "vibrations_that_give_most": [{"frequency_cm-1": 262, "part_pm_per_V": -0.95, "kinetic_energy": "52% on Ga and 48% on As"}]}, "r_pm_per_V": {"r41": 2.13}, "electrons_parts_pm_per_V": {"r41": 3.06}, "ions_parts_pm_per_V": {"r41": -0.93}, "refractive_index": 3.335}, "ground_state": {"method": "r²SCAN", "program": "dft", "energy_above_hull_meV_per_atom": 1, "magnetic_order": "none"}, "notes_on_the_results": {"notes": ["The electrons' response keeps r²SCAN's own gap, which is about 1.1 eV on its k-mesh, though a mesh can miss the band edges. The cell is clamped, as above its acoustic resonances, so the part that a piezoelectric strain adds is left out.", "The product n³r is largest for about the same light and field as r.", "The ratio of n³r to the clamped permittivity along the field is largest for about the same light and field as r.", "The remaining notes are on the crystal's structure and ground state.", "At its size, the gap in r²SCAN is typically 20 to 40% too narrow, by our tests, and can be under half the real one."]}, "run_times": {"this_property": ["r²SCAN DFPT Raman tensors and χ⁽²⁾ with their ground state (16 atoms, 3×3×3 k-mesh, 5×5×5 k-mesh for the density and further k-points of its own for the field's response): 9.8 min on 16 vCPUs (AMD EPYC).", "r²SCAN DFPT Γ-point phonons, permittivity and Born charges with their ground state (16 atoms, 4×4×4 k-mesh, 7×7×7 k-mesh for the density and further k-points of its own for the field's response): 89 s on 16 vCPUs (AMD EPYC).", "Together these used 3.0 vCPU-hours."]}}